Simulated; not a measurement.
{"formula": "Fe9O10", "space_group": "P-1", "property": "magnetic ground state among collinear orders", "method": {"name": "r²SCAN+U (U = 2.5 eV on Fe)", "program": "dft", "known_error": "On oxides and halides with a U in our tests, it told rightly whether a magnet has a net moment or is an antiferromagnet in 158 of 184, missed measured ordered moments by 0.3 μB on average, and gave an order to 10 of 11 that really have none."}, "notes": ["The moments are spins alone, and a site's is that within a sphere whose radius is about 0.4 of its atom's shortest bond.", "A label such as Fe1 counts that element's sites, in the structure's order.", "In our tests on oxides, the gap in r²SCAN with a U missed measured ones by 0.5 eV on average, and was about as often too wide as too narrow."], "caution": "Some of these results are doubtful; see the notes after them.", "structure": {"cell": {"a": 5.263, "b": 6.1, "c": 6.821, "alpha": 103.54, "beta": 97.33, "gamma": 107.56}, "sites": [["Fe", "1a", 0, 0, 0], ["Fe", "2i", 0.1929, 0.891, 0.387], ["Fe", "2i", 0.2004, 0.4023, 0.3844], ["Fe", "2i", 0.3704, 0.7906, 0.8011], ["Fe", "2i", 0.4132, 0.3057, 0.8039], ["O", "2i", 0.11, 0.948, 0.7035], ["O", "2i", 0.1197, 0.4406, 0.6797], ["O", "2i", 0.3196, 0.3289, 0.1121], ["O", "2i", 0.3305, 0.8656, 0.0975], ["O", "2i", 0.4992, 0.2341, 0.4827]], "relaxed_in": "r²SCAN+U (U = 2.5 eV on Fe)", "starting_structure": "a calculated one from the Materials Project"}, "values": {"magnetic_order": "ferrimagnetic", "kind_of_order_is_decided_in_this_method": true, "net_moment_μB_per_formula_unit": 6.0, "magnetisation_T": 0.35, "site_moments_μB": {"Fe1": 3.49, "Fe2": -3.42, "Fe3": 3.42, "Fe4": 3.93, "Fe5": -3.4, "O1": 0.1, "O2": 0.1, "O3": 0.13, "O4": 0.16, "O5": 0.05}, "list_of_orders": [{"order": "the ground state's order (spins opposed in none of the Fe3–Fe4 pairs at 2.90 Å, all of the Fe3–Fe5 pairs at 2.92 Å, all of the Fe2–Fe3 pairs at 2.96 Å, none of the Fe5–Fe5 pairs at 2.97 Å, all of the Fe2–Fe4 pairs at 4.13 Å, all at 4.20 Å and all of the Fe3–Fe5 pairs at 4.21 Å)", "energy_meV_per_magnetic_atom": -43}, {"order": "spins opposed in none of the Fe3–Fe4 pairs at 2.90 Å, none of the Fe3–Fe5 pairs at 2.92 Å, none of the Fe2–Fe3 pairs at 2.96 Å, all of the Fe5–Fe5 pairs at 2.97 Å, none of the Fe2–Fe4 pairs at 4.13 Å, all at 4.20 Å and all of the Fe3–Fe5 pairs at 4.21 Å", "energy_meV_per_magnetic_atom": -36}, {"order": "spins opposed in half of the Fe3–Fe4 pairs at 2.90 Å, half of the Fe3–Fe5 pairs at 2.92 Å, half of the Fe2–Fe3 pairs at 2.96 Å, none of the Fe5–Fe5 pairs at 2.97 Å, all of the Fe2–Fe4 pairs at 4.13 Å, all at 4.20 Å and half of the Fe3–Fe5 pairs at 4.21 Å", "energy_meV_per_magnetic_atom": -34}, {"order": "parallel spins", "energy_meV_per_magnetic_atom": 0}]}, "measured": ["Measured on Fe0.9O (alloy, Fm-3m): saturation magnetisation 0.251 T (298 K, anomalous ferromagnetic-like off-stoichiometric sputtered film, antiferromagnetic in bulk, SQUID magnetometry).", "Measured on Fe0.9O (alloy, Fm-3m): saturation magnetisation 0.276 T (low temperature, anomalous ferromagnetic-like off-stoichiometric sputtered film, antiferromagnetic in bulk, SQUID magnetometry)."], "ground_state": {"method": "r²SCAN+U", "program": "dft", "energy_above_hull_meV_per_atom": 41}, "notes_on_the_results": {"notes": ["By their coarse meshes of k-points, the list's energies can be several meV off.", "The lowest calculated mixture of competing phases rests on the fitted energy of Fe, with which that metal's compounds are usually off by 0.1 eV for each of its atoms, and seldom by over 0.3. Alloys and other metal-rich compounds of Fe are left out in r²SCAN+U, and one of them might lower the mixture.", "Spins are parallel out to 2.87 Å, and opposed in all of the Fe3–Fe5 pairs at 2.92 Å and in none of the Fe1–Fe4 pairs at 2.94 Å. The pairs that O bridges at over 140° are Fe–O–Fe at 4.10 to 4.39 Å (165 to 177°), all opposed.", "This is the lowest state found from 56 collinear starts. The list's distances and energies, per Fe, are from rougher runs with fewer k-points, on the structure relaxed from parallel spins. With the two compared states relaxed and with the full k-points, this state lies 45 meV per Fe below parallel spins. The list leaves out further states, from −31 up.", "The electrons with a U may settle in several states, and this is the lowest that a search found in this cell."]}}